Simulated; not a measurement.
{"formula": "PbBiO2Cl", "space_group": "Cmcm", "property": "relaxed structure and ground state", "method": {"name": "PBE0", "program": "dft", "in_general": "The crystal is relaxed with density functional theory in a plane-wave PAW code, using PBE0, a hybrid functional with a quarter of exact exchange, with spin. DFT starts from a learned potential's guess (PET-MAD or PET-OMat) where that lies near the starting structure, and from the starting structure too where the guess goes far. A few collinear magnetic orders are tried wherever a moment survives, and the relaxation keeps the starting symmetry unless such an order lowers it. All this is at 0 K, for perfectly ordered crystals, without zero-point energy, spin–orbit coupling, a Hubbard U or long-range dispersion forces. Here r²SCAN relaxes each crystal first and searches its magnetic orders. PBE0 then relaxes it again on a coarser k-mesh, and its energy is corrected to the usual mesh by the change that r²SCAN shows between the two. In HSE06, where we tested it, that leaves an error of about 2 meV per atom in an insulator, and up to 20 in a metal. Where both functionals give a crystal no moments and a gap of over 0.15 eV, and r²SCAN shows that the coarser mesh displaces its structure, that is corrected in the same way.", "caveats": ["Spin–orbit coupling, which is left out, may narrow this gap. In our tests on 266 insulators with bismuth, pooled over methods from PBE and r²SCAN to hybrids and G₀W₀, it took 0.45 eV off the gap in the median, and up to 1.7."]}, "values": {"volume_Å3_per_atom": 19.82, "density_g_per_cm3": 8.11, "formation_energy_eV_per_atom": -1.266, "band_gap_eV": 3.83, "least_direct_gap_eV": 3.84, "magnetic_order": "none"}, "structure": {"cell": {"a": 5.646, "b": 12.58, "c": 5.58}, "sites": [["Pb", "4c", 0, 0.1058, 0.25], ["Bi", "4c", 0, 0.4132, 0.25], ["O", "8e", 0.2647, 0, 0], ["Cl", "4c", 0, 0.7551, 0.25]], "relaxed_in": "PBE0", "starting_structure": "a measured one from the Crystallography Open Database", "before_relaxation": {"space_group": "Cmcm", "cell": {"a": 5.627, "b": 12.425, "c": 5.575}, "sites": [["Pb", "4c", 0, 0.115, 0.25], ["Bi", "4c", 0, 0.41, 0.25], ["O", "8e", 0.25, 0, 0], ["Cl", "4c", 0, 0.75, 0.25]]}}, "measured": ["Measured at an unlisted temperature: a = 5.627 Å, b = 12.425 Å and c = 5.575 Å (Arkiv for Mineralogi och Geologi 2, 565, 1960; COD 9012425). The relaxed volume is 1.7% larger. In the measured cell, the relaxed fractional coordinates put every atom within 0.12 Å of its measured place."], "notes_on_the_results": {"notes": ["Relaxed PbBiO₂Cl: space group Cmcm, 10 atoms in the primitive cell, 19.82 Å³ per atom, 8.11 g/cm³", "Neighbours: Pb has 4 O at 2.44 Å and 4 Cl (2 at 3.29 and 2 at 3.39 Å). Bi has 4 O at 2.21 Å [BiO₄, all to one side, with angles of 74, 78 and 121°]. O has 2 Bi at 2.21 Å (106° apart) and 2 Pb at 2.44 Å. Cl has 4 Pb (2 at 3.29 and 2 at 3.39 Å). The shortest Bi–Bi distance is 3.54 Å, Pb–Bi 3.72 Å and Pb–Pb 3.86 Å.", "Formation energy: −1.266 eV per atom, from fcc Pb (space group Fm-3m), rhombohedral Bi (space group R-3m), O₂ molecules and Cl₂ molecules.", "Magnetism: no moments.", "r²SCAN had relaxed the crystal to 19.74 Å³ per atom.", "Band gap (PBE0): 3.83 eV, indirect, from a point near k = (0.58, 0, 0.42) to Γ. The least direct gap is 3.84 eV, at Γ. Spin–orbit coupling, which is left out, may narrow this gap. In our tests on 266 insulators with bismuth, pooled over methods from PBE and r²SCAN to hybrids and G₀W₀, it took 0.45 eV off the gap in the median, and up to 1.7. On this structure r²SCAN's gap is 2.63 eV, and its least direct gap is 2.65 eV. Here k is in the reciprocal axes of the conventional cell."]}, "run_times": {"this_calculation": ["r²SCAN single point, 3 runs (10 atoms): from 6 s (48 k-points, spin-polarised) to 14 s (200 k-points) on 4 vCPUs, summing to 27 s.", "r²SCAN relaxation (10 atoms, 48 k-points, 7 steps): 9 s on 4 vCPUs (AMD EPYC).", "r²SCAN relaxation (10 atoms, 200 k-points, 2 steps): 10 s on 16 vCPUs (Intel Xeon).", "PBE0 relaxation (10 atoms, 36 k-points, 6 steps): 35 s on 16 vCPUs (Intel Xeon).", "r²SCAN single point with band energies, 4 runs (10 atoms, 48 k-points): from 5 s (bands at 11 k-points) to 7 s (bands at 30 k-points) on 4 vCPUs (AMD EPYC), summing to 24 s.", "PBE0 single point with band energies (10 atoms, 48 k-points, bands at 2 k-points): 32 s on 16 vCPUs (Intel Xeon).", "Together these used 25 vCPU-minutes."]}}